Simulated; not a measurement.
{"formula": "Ba2Ag6AuZn", "space_group": "C2/m", "property": "orbital make-up of the electronic states", "method": {"name": "r²SCAN, with Löwdin's projections of the states", "program": "our DFT code", "known_error": "In our tests on 61 crystals, our DFT code and VASP agreed within 0.05 eV on a centre and 1 point on a share nine times in ten, but another choice of orbitals often changes a share by 10 to 60% of itself, and typically moves a centre by 0.1 eV, or by 0.3 for an early metal's d and 0.7 for a metal's p."}, "notes": ["Our DFT code projects the states on free atoms' orbitals, made orthogonal by Löwdin's method, and our own script averages over energy, so counts and shares are approximate.", "A shell's centre is the mean energy of the middle 80% of its filled states, over all its element's atoms, and its marks are the means around their 10% and 90% points. Its count includes its share of the bonds, so a formally empty shell has one too.", "In our tests against measurement (in arXiv:1505.05245 and arXiv:2007.11150), r²SCAN put the d states of Zn and Cd 1.6 to 3.2 eV too high.", "Energies are from the Fermi level, and states are counted down to −12 eV, or −17 for Ba 5p and Zn 3d. A shell may have gaps between its marks, so its centre is a mean and needn't be a level. Weight in a distant band can pull a mark far out, and the centre too.", "Densities of states are of both spins, and are converged to about 5%, except beside narrow peaks and in dips. Those at the Fermi level are averaged over about 0.1 eV, so beside a steep edge they take in its tail.", "The empty d shell of Ba is projected on for the shares, and not for the counts.", "The d shell of Ba is wide enough to take in part of the neighbours' states, so its weight at the Fermi level can be too high.", "These states are calculated without spin–orbit coupling, which would split Au 5d and Ba 5p."], "caution": "Some of these results are doubtful; see the notes after them.", "structure": {"cell": {"a": 13.127, "b": 5.621, "c": 9.142, "beta": 131.41}, "sites": [["Ba", "4i", 0.2668, 0, 0.817], ["Ag", "4i", 0.2504, 0, 0.4049], ["Ag", "8j", 0.0202, 0.2477, 0.2833], ["Au", "2a", 0, 0, 0], ["Zn", "2d", 0, 0.5, 0.5]], "relaxed_in": "r²SCAN", "starting_structure": "a calculated one from the Alexandria database"}, "values": {"filled_shells": {"Ba 5p": {"electrons_per_atom": 6.0, "centre_eV": -14.33, "lower_mark_eV": -14.4, "upper_mark_eV": -14.2}, "Ag 4d": {"electrons_per_atom": 9.9, "centre_eV": -4.99, "lower_mark_eV": -6.1, "upper_mark_eV": -3.9}, "Au 5d": {"electrons_per_atom": 9.8, "centre_eV": -4.4, "lower_mark_eV": -5.9, "upper_mark_eV": -3.5}, "Zn 3d": {"electrons_per_atom": 10.0, "centre_eV": -7.5, "lower_mark_eV": -7.8, "upper_mark_eV": -6.8}}, "states_at_the_fermi_level_per_eV_per_atom": 0.46, "mean_states_per_eV_per_atom_in_ranges_from_the_fermi_level": {"−1.5 to 0 eV": 0.32, "−0.3 to 0 eV": 0.4, "0 to 0.3 eV": 0.48, "0 to 1.5 eV": 0.56}, "shares_at_the_fermi_level_percent": {"Ba 5d": 35, "Ag 4d": 7, "Au 5d": 1, "the rest": 57}, "states_at_the_fermi_level_per_eV_per_atom_of_its_element": {"Ba 5d": 0.8, "Ag 4d": 0.051, "Au 5d": 0.064, "Zn 3d": 0.009}}, "ground_state": {"method": "r²SCAN", "program": "our DFT code", "energy_above_hull_meV_per_atom": 92, "magnetic_order": "none"}, "notes_on_the_results": {"notes": ["Within 1.5 eV of the Fermi level the density of states, per eV and atom and averaged over about 0.1 eV, is highest (0.73) at +1.10 eV. Within 1.5 eV of the Fermi level it is lowest (0.20) at the lower end of that range.", "The rest of the states lies in shells that aren't named, such as most elements' outer s, or in no orbital, as between the atoms. At the Fermi level it is so large that the named shells are a poor description. Most metals' empty p shells aren't projected on, so their neighbours' counts and shares take in part of that weight."]}, "run_times": {"this_property": ["Our DFT code, r²SCAN single point with density of states, 2 runs (10 atoms, 7×7×7 k-mesh, 14×14×14 k-mesh for the density of states): 2.3 to 2.5 min each on 16 vCPUs (Intel Xeon).", "Of these, the runs added for the analysis of the shells (methods run: r²SCAN) used 39 vCPU-minutes.", "Of these, the runs added for the analysis of the Fermi level (methods run: r²SCAN) used 37 vCPU-minutes.", "A calculation may also rest on runs that weren't added for it."]}}